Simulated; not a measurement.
{"material": "Y₃Si₅ on ZnSe(001)", "family": "semiconductors under one contact", "design": {"semiconductor": "ZnSe", "face": "(001)", "contact": "Y3Si5"}, "name": "Y₃Si₅ on ZnSe(001)", "semiconductor": "ZnSe", "semiconductor_face": "(001)", "contact": "Y3Si5", "contact_structure": "AlB₂ type with ordered vacancies", "contact_space_group": "P-62m", "spin": "none, so any magnetic order is left out", "terminating_element": null, "segregated_element": null, "method": "Periodic cells of alternating semiconductor and contact, each with two interfaces and its own orientation of the contact, which takes the strain. The learned potential PET-MAD chose each cell's endings and arrangement. Our DFT code then relaxed all but the semiconductor's middle in r²SCAN (PAW, 480 eV). A barrier joins r²SCAN's Fermi level to the bulk's HSE06 band edges through the electrostatic potential in that middle, with spin–orbit coupling in the valence edge. It and the interface energy are means of the cell's two interfaces. The interface energy is against the bulk semiconductor and the strained contact, whose strain energy is the learned potential's, at the chemical potentials given, which are in the middle of any range that is left free, and against the pure element for any added atoms. That with no reservoir has each cell at the potentials that favour it least, of those that the two crystals allow. A relaxation has settled once its forces are under 0.12 eV/Å and the next step promises under 0.03 eV, or once they are under 0.35 eV/Å and two steps have gained under 0.03 eV.", "check_against_measurements": {"summary": "The calculated electron barriers were compared with 84 published values, for cleanly laid metals and a few silicides on 16 semiconductors, and their difference between two semiconductors under one contact was 0.42 eV off (root mean square), or 0.38 eV without two partly finished cases. Diamond, SiC, GaN and ZnO were then set aside, as their barriers had been 0.6 to 1.2 eV off in separate checks of changing the contact, and on the other eleven it was 0.30 eV off, against 0.58 eV for predicting none, with barriers that were 0.16 eV too low on average, and nearly 0.4 eV on ZnS, ZnTe and CdTe. The difference between two contacts on one III–V crystal was worse than predicting none, and so was that between two nitrides or other such compounds on Si or Ge. On Ge, counting a later comparison, six of the seven contacts that were calculated under 0.35 eV measure 0.49 to 0.60. The ordered alloys, InAs, GaSb, AlSb, AlP, BP, BAs, BeTe, CdSe, the polar faces of CdS, compound contacts on any of these but Si and Ge, hole barriers, interface energies and the effect of changing the face are unchecked.", "properties": {"electron barrier": {"bar": "missed, with an error in a change of 0.42 eV, against a bar of 0.40 and 1.50 for predicting no change, once two partly finished cases are counted", "least_change_taken_as_resolved": "0.45 eV"}}, "failed": {"a barrier's change between two contacts on one III–V crystal": "an error in a change of 0.22 eV, against a bar of 0.40 and 0.17 for predicting no change", "a barrier's change between two nitrides or other such compounds on Si or Ge": "an error in a change of 0.36 eV, against a bar of 0.40 and 0.26 for predicting no change"}}, "notes": ["every interface is clean and at 0 K; the search lets the outer 3 to 4 Å of each crystal mix, which for a reactive metal can take up most or all of the contact, as that may be only 11 Å thick", "the search is short and can miss the lowest arrangement, and the barriers have no image lowering or band bending", "the k-mesh is shifted to leave out the zone's centre, so states at a band's very edge aren't sampled; a negative barrier means that the Fermi level lies in the band, and its size is rough", "VASP supplied the band edges' small steps from the k-mesh to the true extrema, and the spin–orbit shift"], "caution": "Some of these results are doubtful; see the notes after them.", "electron_barrier_eV": 0.69, "hole_barrier_eV": 1.6, "hse06_band_gap_eV": 2.29, "interface_energy_J_per_m2": -0.85, "interface_energy_with_no_reservoir_J_per_m2": 0.05, "values_are": "means over the cells", "cells_without_a_result": 0, "barrier_standard_error_eV": 0.22, "barrier_standard_error_is": "from the difference between a cell's two interfaces", "chemical_potentials_against_the_elements_eV": {"Zn": -0.85, "Se": -0.85, "Y": -0.96, "Si": -0.58}, "cells": [{"contact_face": "(11-20)", "contact_strains_percent": [4.5, -3.7], "area_angstrom2": 96.3, "formula": "Se55Si41Y31Zn48", "electron_barrier_eV": 0.82, "hole_barrier_eV": 1.47, "interface_energy_J_per_m2": -0.9, "rough_electron_barriers_at_the_semiconductors_upper_and_lower_faces_from_the_field_in_its_middle_eV": [0.67, 0.98], "k_mesh": [4, 2, 1], "largest_force_eV_per_angstrom": 0.077, "relaxation_settled": true, "thickest_mixed_layer_angstrom": 3.1, "contact_atoms": 72, "contact_atoms_over_3.6_angstrom_from_the_semiconductors": 56, "structure_from_the_learned_potential": {"lattice_angstrom": [[0.0, 8.015, 0.0], [-12.022, 0.0, 0.0], [5.614, -2.003, 40.598]], "species": ["Si", "Si", "Si", "Si", "Si", "Si", "Si", "Si", "Si", "Si", "Si", "Y", "Y", "Y", "Y", "Y", "Y", "Se", "Se", "Se", "Se", "Se", "Se", "Zn", "Zn", "Zn", "Zn", "Zn", "Zn", "Se", "Se", "Se", "Se", "Se", "Se", "Zn", "Zn", "Zn", "Zn", "Zn", "Zn", "Se", "Se", "Se", "Se", "Se", "Se", "Zn", "Zn", "Zn", "Zn", "Zn", "Zn", "Se", "Se", "Se", "Se", "Se", "Se", "Zn", "Zn", "Zn", "Zn", "Zn", "Zn", "Se", "Se", "Se", "Se", "Se", "Se", "Zn", "Zn", "Zn", "Zn", "Zn", "Zn", "Se", "Se", "Se", "Se", "Se", "Se", "Zn", "Zn", "Zn", "Zn", "Zn", "Zn", "Se", "Se", "Se", "Se", "Se", "Se", "Zn", "Zn", "Zn", "Zn", "Zn", "Zn", "Se", "Se", "Se", "Se", "Se", "Se", "Zn", "Zn", "Zn", "Zn", "Zn", "Y", "Se", "Se", "Se", "Se", "Se", "Se", "Zn", "Se", "Y", "Y", "Y", "Y", "Y", "Y", "Si", "Si", "Si", "Si", "Si", "Si", "Si", "Si", "Si", "Si", "Y", "Y", "Y", "Y", "Y", "Y", "Si", "Si", "Si", "Si", "Si", "Si", "Si", "Si", "Si", "Si", "Y", "Y", "Y", "Y", "Y", "Y", "Si", "Si", "Si", "Si", "Si", "Si", "Si", "Si", "Si", "Si", "Y", "Y", "Y", "Y", "Y", "Y"], "cartesian_positions_angstrom": [[0.011, 6.008, -15.846], [0.012, 2.0, -15.823], [-8.021, 1.998, -15.586], [-3.979, 1.998, -15.582], [-7.921, 6.006, -15.492], [-4.076, 6.007, -15.494], [-1.944, 6.006, -14.413], [-10.054, 6.007, -14.416], [-10.073, 2.0, -14.38], [-1.925, 1.998, -14.38], [-5.999, 2.0, -14.292], [0.013, 8.0, -13.421], [0.013, 4.017, -13.421], [-8.13, 0.019, -13.348], [-8.132, 3.982, -13.347], [-3.859, 3.98, -13.347], [-3.862, 0.019, -13.348], [-12.017, 2.005, -11.37], [-12.023, 6.011, -11.365], [-4.079, 6.008, -11.367], [-7.953, 6.01, -11.362], [-8.009, 2.003, -11.309], [-4.002, 2.003, -11.308], [-2.014, 6.013, -9.954], [-10.014, 6.013, -9.95], [-10.035, 2.006, -9.916], [-1.978, 2.006, -9.915], [-6.007, 2.006, -9.898], [-6.016, 6.012, -9.86], [-2.002, 8.005, -8.519], [-10.016, 4.018, -8.518], [-2.002, 4.019, -8.519], [-10.016, 8.007, -8.518], [-6.008, 4.003, -8.481], [-6.008, 0.006, -8.482], [0.002, 4.015, -7.092], [0.003, 8.008, -7.092], [-3.992, 4.008, -7.078], [-8.023, 0.001, -7.078], [-3.992, 0.0, -7.079], [-8.024, 4.008, -7.078], [-8.016, 6.012, -5.668], [-8.018, 2.004, -5.669], [-4.005, 6.011, -5.668], [-4.004, 2.004, -5.669], [-12.022, 6.011, -5.67], [-12.022, 2.004, -5.681], [-6.011, 2.004, -4.25], [-6.011, 6.011, -4.25], [-2.004, 2.004, -4.25], [-2.004, 6.011, -4.25], [-10.018, 2.004, -4.25], [-10.018, 6.011, -4.25], [-6.011, 4.007, -2.834], [-6.011, 8.014, -2.834], [-2.004, 4.007, -2.834], [-2.004, 8.014, -2.834], [-10.018, 4.007, -2.834], [-10.018, 8.014, -2.834], [-4.007, 8.014, -1.417], [-4.007, 4.007, -1.417], [0.0, 8.014, -1.417], [0.0, 4.007, -1.417], [-8.014, 8.014, -1.417], [-8.014, 4.007, -1.417], [-4.007, 2.004, 0.0], [-4.007, 6.011, 0.0], [0.0, 2.004, 0.0], [-12.022, 6.011, 0.0], [-8.014, 2.004, 0.0], [-8.014, 6.011, 0.0], [-2.004, 6.011, 1.417], [-2.004, 2.004, 1.417], [-10.018, 6.011, 1.417], [-10.018, 2.004, 1.417], [-6.011, 6.011, 1.417], [-6.011, 2.004, 1.417], [-2.004, 8.014, 2.834], [-2.004, 4.007, 2.834], [-10.018, 8.014, 2.834], [-10.018, 4.007, 2.834], [-6.011, 8.014, 2.834], [-6.011, 4.007, 2.834], [0.0, 4.007, 4.25], [0.0, 8.014, 4.25], [-8.014, 4.007, 4.25], [-8.014, 8.014, 4.25], [-4.007, 4.007, 4.25], [-4.007, 8.014, 4.25], [0.031, 6.02, 5.67], [0.032, 1.994, 5.67], [-8.073, 6.017, 5.693], [-8.073, 1.997, 5.693], [-3.999, 6.031, 5.672], [-3.999, 1.983, 5.672], [-6.041, 1.928, 7.013], [-6.041, 6.088, 7.012], [-1.971, 6.055, 7.058], [-1.97, 1.957, 7.057], [-10.051, 2.023, 7.175], [-10.051, 5.99, 7.175], [-5.837, 4.008, 8.299], [-1.738, 4.006, 8.368], [-2.08, -0.002, 8.545], [-10.185, 8.013, 8.604], [-6.208, -0.0, 8.585], [-9.954, 4.006, 8.68], [-3.751, 4.01, 9.588], [-4.15, -0.001, 9.885], [-8.236, -0.002, 10.032], [-0.162, 8.009, 10.108], [-12.017, 4.003, 10.117], [-7.62, 4.005, 10.381], [-3.948, 2.141, 11.132], [-3.961, 5.873, 11.137], [-0.24, 6.008, 11.537], [-0.237, 1.997, 11.536], [-8.404, 6.199, 11.723], [-8.397, 1.809, 11.725], [-5.181, 4.0, 12.268], [-4.371, -0.001, 13.482], [-2.347, 1.973, 13.602], [-2.347, 6.038, 13.603], [-6.375, 6.102, 13.742], [-6.373, 1.908, 13.749], [-10.463, 6.081, 13.753], [-10.463, 1.93, 13.751], [-4.4, 4.002, 14.707], [-0.367, 4.002, 14.692], [-0.418, 8.011, 14.753], [-8.428, 8.009, 14.833], [-6.624, 4.007, 15.77], [-6.325, 8.012, 16.002], [-10.239, 4.006, 15.809], [-2.414, 8.013, 16.064], [-2.382, 4.005, 15.957], [-10.449, 8.012, 16.102], [-0.384, 2.041, 17.029], [-0.385, 5.967, 17.027], [-8.423, 1.977, 17.11], [-8.422, 6.031, 17.112], [-4.365, 2.01, 17.101], [-4.365, 5.999, 17.1], [-6.385, 4.004, 18.142], [-6.44, 8.012, 18.316], [-10.539, 4.005, 18.242], [-10.88, 8.01, 18.482], [-2.201, 4.003, 18.323], [-1.958, 8.008, 18.452], [-4.352, 4.006, 19.342], [-4.261, 8.012, 19.315], [-8.431, 4.006, 19.342], [-8.563, 8.013, 19.353], [-6.397, 2.0, 20.448], [-6.398, 6.008, 20.448], [-2.431, 2.027, 20.514], [-2.432, 5.982, 20.515], [-10.366, 2.042, 20.511], [-10.365, 5.968, 20.512], [-0.39, 4.004, 21.44], [-0.378, 8.013, 21.238], [-4.593, 4.004, 21.716], [-4.55, 8.011, 21.688], [-8.201, 4.002, 21.71], [-8.243, 8.01, 21.71], [-10.406, 4.006, 22.742], [-10.45, 8.016, 22.668], [-2.391, 4.005, 22.744], [-2.342, 8.014, 22.66], [-0.387, 1.995, 23.864], [-0.388, 6.017, 23.859], [-8.433, 2.005, 23.874], [-8.433, 6.004, 23.874], [-4.359, 2.002, 23.871], [-4.359, 6.008, 23.871]]}, "structure_relaxed_in_r2scan": {"lattice_angstrom": [[0.0, 8.015, 0.0], [-12.022, 0.0, 0.0], [5.61, -2.004, 40.632]], "species": ["Si", "Si", "Si", "Si", "Si", "Si", "Si", "Si", "Si", "Si", "Si", "Y", "Y", "Y", "Y", "Y", "Y", "Se", "Se", "Se", "Se", "Se", "Se", "Zn", "Zn", "Zn", "Zn", "Zn", "Zn", "Se", "Se", "Se", "Se", "Se", "Se", "Zn", "Zn", "Zn", "Zn", "Zn", "Zn", "Se", "Se", "Se", "Se", "Se", "Se", "Zn", "Zn", "Zn", "Zn", "Zn", "Zn", "Se", "Se", "Se", "Se", "Se", "Se", "Zn", "Zn", "Zn", "Zn", "Zn", "Zn", "Se", "Se", "Se", "Se", "Se", "Se", "Zn", "Zn", "Zn", "Zn", "Zn", "Zn", "Se", "Se", "Se", "Se", "Se", "Se", "Zn", "Zn", "Zn", "Zn", "Zn", "Zn", "Se", "Se", "Se", "Se", "Se", "Se", "Zn", "Zn", "Zn", "Zn", "Zn", "Zn", "Se", "Se", "Se", "Se", "Se", "Se", "Zn", "Zn", "Zn", "Zn", "Zn", "Y", "Se", "Se", "Se", "Se", "Se", "Se", "Zn", "Se", "Y", "Y", "Y", "Y", "Y", "Y", "Si", "Si", "Si", "Si", "Si", "Si", "Si", "Si", "Si", "Si", "Y", "Y", "Y", "Y", "Y", "Y", "Si", "Si", "Si", "Si", "Si", "Si", "Si", "Si", "Si", "Si", "Y", "Y", "Y", "Y", "Y", "Y", "Si", "Si", "Si", "Si", "Si", "Si", "Si", "Si", "Si", "Si", "Y", "Y", "Y", "Y", "Y", "Y"], "cartesian_positions_angstrom": [[0.005, 6.009, -15.918], [0.008, 2.001, -15.816], [-8.029, 2.001, -15.597], [-3.976, 2.001, -15.596], [-7.943, 6.009, -15.522], [-4.067, 6.008, -15.514], [-1.912, 6.009, -14.452], [-10.099, 6.009, -14.458], [-10.09, 2.002, -14.425], [-1.914, 2.002, -14.423], [-6.004, 2.002, -14.33], [0.006, 8.007, -13.418], [0.006, 4.011, -13.418], [-8.118, 0.057, -13.374], [-8.119, 3.946, -13.374], [-3.89, 3.949, -13.373], [-3.89, 0.054, -13.374], [-12.016, 2.002, -11.324], [-12.017, 6.009, -11.328], [-4.056, 6.009, -11.373], [-7.958, 6.01, -11.376], [-8.019, 2.002, -11.273], [-3.992, 2.002, -11.272], [-2.018, 6.011, -9.947], [-9.998, 6.011, -9.947], [-10.034, 2.004, -9.893], [-1.978, 2.004, -9.893], [-6.005, 2.004, -9.888], [-6.007, 6.011, -9.887], [-2.005, 7.999, -8.497], [-10.01, 4.022, -8.497], [-2.005, 4.022, -8.497], [-10.01, 8.0, -8.497], [-6.009, 4.01, -8.475], [-6.008, -0.002, -8.476], [0.003, 4.018, -7.09], [0.003, 8.004, -7.091], [-3.999, 4.009, -7.078], [-8.017, -0.002, -7.078], [-3.999, -0.002, -7.078], [-8.017, 4.009, -7.077], [-8.015, 6.011, -5.657], [-8.016, 2.004, -5.66], [-4.005, 6.011, -5.657], [-4.005, 2.004, -5.661], [-12.021, 6.011, -5.658], [-12.021, 2.004, -5.674], [-6.011, 2.004, -4.25], [-6.011, 6.011, -4.25], [-2.004, 2.004, -4.25], [-2.004, 6.011, -4.25], [-10.018, 2.004, -4.25], [-10.018, 6.011, -4.25], [-6.011, 4.007, -2.834], [-6.011, 8.014, -2.834], [-2.004, 4.007, -2.834], [-2.004, 8.014, -2.834], [-10.018, 4.007, -2.834], [-10.018, 8.014, -2.834], [-4.007, 8.014, -1.417], [-4.007, 4.007, -1.417], [0.0, 8.014, -1.417], [0.0, 4.007, -1.417], [-8.014, 8.014, -1.417], [-8.014, 4.007, -1.417], [-4.007, 2.004, 0.0], [-4.007, 6.011, 0.0], [0.0, 2.004, 0.0], [-12.022, 6.011, 0.0], [-8.014, 2.004, 0.0], [-8.014, 6.011, 0.0], [-2.004, 6.011, 1.417], [-2.004, 2.004, 1.417], [-10.018, 6.011, 1.417], [-10.018, 2.004, 1.417], [-6.011, 6.011, 1.417], [-6.011, 2.004, 1.417], [-2.004, 8.014, 2.834], [-2.004, 4.007, 2.834], [-10.018, 8.014, 2.834], [-10.018, 4.007, 2.834], [-6.011, 8.014, 2.834], [-6.011, 4.007, 2.834], [0.0, 4.007, 4.25], [0.0, 8.014, 4.25], [-8.014, 4.007, 4.25], [-8.014, 8.014, 4.25], [-4.007, 4.007, 4.25], [-4.007, 8.014, 4.25], [0.043, 6.02, 5.66], [0.042, 1.994, 5.66], [-8.073, 6.016, 5.678], [-8.073, 1.998, 5.678], [-4.0, 6.032, 5.663], [-4.0, 1.982, 5.663], [-6.045, 1.922, 7.014], [-6.045, 6.091, 7.015], [-1.966, 6.062, 7.056], [-1.966, 1.95, 7.056], [-10.043, 2.025, 7.19], [-10.043, 5.987, 7.19], [-5.843, 4.006, 8.268], [-1.726, 4.006, 8.34], [-2.079, -0.002, 8.525], [-10.178, 8.013, 8.6], [-6.214, -0.001, 8.574], [-9.939, 4.006, 8.677], [-3.747, 4.006, 9.557], [-4.155, -0.001, 9.883], [-8.244, -0.002, 10.066], [-0.163, 8.011, 10.11], [-12.01, 4.004, 10.117], [-7.6, 4.004, 10.382], [-3.954, 2.144, 11.093], [-3.957, 5.867, 11.094], [-0.23, 6.007, 11.512], [-0.228, 2.001, 11.512], [-8.392, 6.185, 11.726], [-8.391, 1.824, 11.727], [-5.106, 4.004, 12.258], [-4.387, -0.002, 13.434], [-2.339, 1.975, 13.613], [-2.341, 6.034, 13.613], [-6.375, 6.099, 13.798], [-6.376, 1.91, 13.8], [-10.478, 6.1, 13.769], [-10.477, 1.908, 13.769], [-4.363, 4.004, 14.65], [-0.379, 4.003, 14.731], [-0.428, 8.01, 14.816], [-8.415, 8.011, 14.848], [-6.549, 4.004, 15.845], [-6.281, 8.011, 15.993], [-10.262, 4.004, 15.847], [-2.474, 8.012, 16.045], [-2.399, 4.005, 15.958], [-10.437, 8.011, 16.094], [-0.384, 2.025, 17.025], [-0.384, 5.982, 17.026], [-8.433, 1.968, 17.14], [-8.432, 6.04, 17.14], [-4.368, 2.017, 17.118], [-4.368, 5.991, 17.118], [-6.403, 4.004, 18.169], [-6.418, 8.011, 18.301], [-10.559, 4.004, 18.256], [-10.816, 8.011, 18.462], [-2.208, 4.003, 18.314], [-2.039, 8.01, 18.415], [-4.35, 4.004, 19.341], [-4.282, 8.011, 19.313], [-8.452, 4.004, 19.347], [-8.544, 8.011, 19.333], [-6.413, 1.989, 20.436], [-6.413, 6.018, 20.436], [-2.439, 2.022, 20.522], [-2.439, 5.986, 20.522], [-10.365, 2.038, 20.526], [-10.365, 5.97, 20.525], [-0.399, 4.004, 21.435], [-0.383, 8.011, 21.195], [-4.563, 4.004, 21.707], [-4.498, 8.011, 21.677], [-8.249, 4.004, 21.71], [-8.32, 8.011, 21.688], [-10.427, 4.004, 22.77], [-10.482, 8.012, 22.679], [-2.385, 4.004, 22.758], [-2.326, 8.011, 22.668], [-0.396, 2.001, 23.877], [-0.396, 6.007, 23.878], [-8.482, 1.996, 23.875], [-8.482, 6.013, 23.874], [-4.328, 1.992, 23.868], [-4.328, 6.017, 23.868]]}}, {"contact_face": "(11-20)", "contact_strains_percent": [4.5, -3.7], "area_angstrom2": 96.3, "formula": "Se54Si32Y24Zn48", "electron_barrier_eV": 0.56, "hole_barrier_eV": 1.73, "interface_energy_J_per_m2": -0.81, "rough_electron_barriers_at_the_semiconductors_upper_and_lower_faces_from_the_field_in_its_middle_eV": [0.97, 0.15], "k_mesh": [4, 2, 1], "largest_force_eV_per_angstrom": 0.092, "relaxation_settled": true, "thickest_mixed_layer_angstrom": 0.0, "contact_atoms": 56, "contact_atoms_over_3.6_angstrom_from_the_semiconductors": 44, "structure_from_the_learned_potential": {"lattice_angstrom": [[8.015, 0.0, 0.0], [0.0, 12.022, 0.0], [-2.008, 4.023, 36.911]], "species": ["Si", "Si", "Si", "Si", "Si", "Si", "Si", "Si", "Si", "Si", "Y", "Y", "Y", "Y", "Y", "Y", "Se", "Se", "Se", "Se", "Se", "Se", "Zn", "Zn", "Zn", "Zn", "Zn", "Zn", "Se", "Se", "Se", "Se", "Se", "Se", "Zn", "Zn", "Zn", "Zn", "Zn", "Zn", "Se", "Se", "Se", "Se", "Se", "Se", "Zn", "Zn", "Zn", "Zn", "Zn", "Zn", "Se", "Se", "Se", "Se", "Se", "Se", "Zn", "Zn", "Zn", "Zn", "Zn", "Zn", "Se", "Se", "Se", "Se", "Se", "Se", "Zn", "Zn", "Zn", "Zn", "Zn", "Zn", "Se", "Se", "Se", "Se", "Se", "Se", "Zn", "Zn", "Zn", "Zn", "Zn", "Zn", "Se", "Se", "Se", "Se", "Se", "Se", "Zn", "Zn", "Zn", "Zn", "Zn", "Zn", "Se", "Se", "Se", "Se", "Se", "Se", "Zn", "Zn", "Zn", "Zn", "Zn", "Zn", "Se", "Se", "Se", "Se", "Se", "Se", "Y", "Y", "Y", "Y", "Y", "Y", "Si", "Si", "Si", "Si", "Si", "Si", "Si", "Si", "Si", "Si", "Si", "Si", "Y", "Y", "Y", "Y", "Y", "Y", "Si", "Si", "Si", "Si", "Si", "Si", "Si", "Si", "Si", "Si", "Y", "Y", "Y", "Y", "Y", "Y"], "cartesian_positions_angstrom": [[1.998, 12.016, -15.841], [6.005, 12.016, -15.841], [6.007, 4.099, -15.527], [2.0, 4.099, -15.527], [6.007, 7.916, -15.529], [2.0, 7.916, -15.529], [1.999, 10.046, -14.414], [2.001, 1.967, -14.416], [6.006, 10.046, -14.414], [6.008, 1.967, -14.416], [8.012, 12.018, -13.439], [4.004, 12.018, -13.439], [8.01, 8.076, -13.388], [4.003, 8.076, -13.388], [8.012, 3.946, -13.386], [4.004, 3.946, -13.386], [2.001, 6.009, -12.278], [6.008, 6.009, -12.278], [4.009, 2.021, -11.323], [8.014, 10.004, -11.323], [4.007, 10.004, -11.323], [0.001, 2.021, -11.323], [2.005, 1.972, -9.942], [2.003, 10.056, -9.942], [6.01, 10.055, -9.942], [6.012, 1.972, -9.942], [6.015, 6.013, -9.869], [2.009, 6.012, -9.869], [2.006, 4.02, -8.541], [6.013, 8.006, -8.541], [6.013, 4.02, -8.541], [2.006, 8.006, -8.542], [2.004, 12.024, -8.495], [6.012, 0.002, -8.495], [4.008, 0.002, -7.083], [0.001, 0.002, -7.083], [4.01, 4.024, -7.076], [0.002, 4.024, -7.076], [8.017, 8.001, -7.077], [4.009, 8.001, -7.077], [4.007, 2.015, -5.689], [4.008, 6.012, -5.676], [4.007, 10.008, -5.689], [0.0, 2.015, -5.688], [0.0, 6.012, -5.676], [-0.0, 10.008, -5.689], [6.011, 10.018, -4.25], [6.011, 2.004, -4.25], [6.011, 6.011, -4.25], [2.004, 10.018, -4.25], [2.004, 2.004, -4.25], [2.004, 6.011, -4.25], [6.011, 12.022, -2.834], [6.011, 4.007, -2.834], [6.011, 8.014, -2.834], [2.004, 12.022, -2.834], [2.004, 4.007, -2.834], [2.004, 8.014, -2.834], [0.0, 8.014, -1.417], [0.0, 0.0, -1.417], [0.0, 4.007, -1.417], [4.007, 8.014, -1.417], [4.007, 0.0, -1.417], [4.007, 4.007, -1.417], [0.0, 10.018, 0.0], [0.0, 2.004, 0.0], [0.0, 6.011, 0.0], [4.007, 10.018, 0.0], [4.007, 2.004, 0.0], [4.007, 6.011, 0.0], [2.004, 6.011, 1.417], [2.004, 10.018, 1.417], [2.004, 2.004, 1.417], [6.011, 6.011, 1.417], [6.011, 10.018, 1.417], [6.011, 2.004, 1.417], [2.004, 8.014, 2.834], [2.004, 12.022, 2.834], [2.004, 4.007, 2.834], [6.011, 8.014, 2.834], [6.011, 12.022, 2.834], [6.011, 4.007, 2.834], [4.007, 4.007, 4.25], [4.007, 8.014, 4.25], [4.007, 0.0, 4.25], [0.0, 4.007, 4.25], [0.0, 8.014, 4.25], [0.0, 0.0, 4.25], [4.005, 6.01, 5.669], [4.005, 10.018, 5.671], [4.005, 2.004, 5.669], [-0.002, 6.01, 5.669], [-0.002, 10.018, 5.671], [-0.002, 2.004, 5.669], [6.009, 2.004, 7.083], [2.002, 2.004, 7.083], [2.002, 6.008, 7.083], [6.009, 6.008, 7.083], [2.002, 10.017, 7.085], [6.009, 10.017, 7.085], [6.008, 0.001, 8.504], [2.001, 0.001, 8.504], [2.001, 8.011, 8.504], [6.008, 8.011, 8.504], [2.001, 4.006, 8.505], [6.008, 4.006, 8.505], [-0.002, 0.003, 9.916], [4.005, 0.003, 9.916], [-0.002, 8.006, 9.917], [4.005, 8.006, 9.916], [4.005, 4.004, 9.92], [-0.002, 4.004, 9.92], [3.999, 10.016, 11.333], [8.006, 10.017, 11.333], [4.0, 2.002, 11.346], [4.0, 6.008, 11.346], [8.007, 2.002, 11.346], [8.007, 6.008, 11.346], [6.004, 10.024, 13.365], [1.996, 10.024, 13.365], [1.997, 6.016, 13.384], [6.004, 6.016, 13.384], [6.004, 2.013, 13.384], [1.997, 2.013, 13.384], [4.0, 0.015, 14.364], [8.008, 0.015, 14.364], [8.007, 8.007, 14.366], [4.0, 8.007, 14.365], [4.0, 4.011, 14.378], [8.008, 4.011, 14.378], [3.997, 10.022, 15.616], [8.004, 10.022, 15.616], [3.998, 6.019, 15.694], [8.005, 6.019, 15.694], [4.0, 2.002, 15.693], [8.007, 2.002, 15.693], [1.995, 4.013, 16.718], [6.002, 4.013, 16.718], [1.996, 7.99, 16.783], [6.003, 7.99, 16.783], [1.996, 0.032, 16.782], [6.004, 0.032, 16.782], [4.0, 10.022, 17.947], [8.008, 10.022, 17.947], [3.997, 2.326, 18.07], [8.005, 2.326, 18.07], [3.999, 5.692, 18.073], [8.006, 5.692, 18.073], [3.999, 0.102, 19.009], [8.006, 0.102, 19.008], [3.998, 7.921, 19.011], [8.006, 7.921, 19.011], [1.995, 10.032, 20.145], [6.002, 10.032, 20.145], [1.995, 1.997, 20.211], [6.002, 1.997, 20.211], [1.996, 6.036, 20.214], [6.003, 6.036, 20.214]]}, "structure_relaxed_in_r2scan": {"lattice_angstrom": [[8.015, 0.0, 0.0], [0.0, 12.022, 0.0], [-2.009, 4.016, 36.909]], "species": ["Si", "Si", "Si", "Si", "Si", "Si", "Si", "Si", "Si", "Si", "Y", "Y", "Y", "Y", "Y", "Y", "Se", "Se", "Se", "Se", "Se", "Se", "Zn", "Zn", "Zn", "Zn", "Zn", "Zn", "Se", "Se", "Se", "Se", "Se", "Se", "Zn", "Zn", "Zn", "Zn", "Zn", "Zn", "Se", "Se", "Se", "Se", "Se", "Se", "Zn", "Zn", "Zn", "Zn", "Zn", "Zn", "Se", "Se", "Se", "Se", "Se", "Se", "Zn", "Zn", "Zn", "Zn", "Zn", "Zn", "Se", "Se", "Se", "Se", "Se", "Se", "Zn", "Zn", "Zn", "Zn", "Zn", "Zn", "Se", "Se", "Se", "Se", "Se", "Se", "Zn", "Zn", "Zn", "Zn", "Zn", "Zn", "Se", "Se", "Se", "Se", "Se", "Se", "Zn", "Zn", "Zn", "Zn", "Zn", "Zn", "Se", "Se", "Se", "Se", "Se", "Se", "Zn", "Zn", "Zn", "Zn", "Zn", "Zn", "Se", "Se", "Se", "Se", "Se", "Se", "Y", "Y", "Y", "Y", "Y", "Y", "Si", "Si", "Si", "Si", "Si", "Si", "Si", "Si", "Si", "Si", "Si", "Si", "Y", "Y", "Y", "Y", "Y", "Y", "Si", "Si", "Si", "Si", "Si", "Si", "Si", "Si", "Si", "Si", "Y", "Y", "Y", "Y", "Y", "Y"], "cartesian_positions_angstrom": [[2.001, 12.018, -15.874], [6.009, 12.018, -15.874], [6.008, 4.062, -15.56], [2.001, 4.062, -15.56], [6.008, 7.951, -15.559], [2.001, 7.951, -15.559], [2.001, 10.088, -14.433], [2.001, 1.926, -14.432], [6.009, 10.088, -14.433], [6.008, 1.926, -14.432], [8.012, 12.018, -13.458], [4.005, 12.018, -13.458], [8.012, 8.116, -13.396], [4.005, 8.116, -13.396], [8.012, 3.9, -13.396], [4.005, 3.9, -13.396], [2.002, 6.008, -12.292], [6.009, 6.008, -12.292], [4.007, 2.004, -11.283], [8.014, 10.012, -11.282], [4.006, 10.012, -11.282], [-0.0, 2.004, -11.283], [2.003, 1.965, -9.934], [2.003, 10.055, -9.934], [6.01, 10.055, -9.934], [6.011, 1.965, -9.934], [6.011, 6.009, -9.901], [2.004, 6.009, -9.901], [2.004, 4.026, -8.532], [6.011, 7.993, -8.532], [6.011, 4.026, -8.532], [2.004, 7.993, -8.532], [2.004, 12.021, -8.467], [6.011, -0.001, -8.467], [4.007, -0.001, -7.081], [0.0, -0.0, -7.081], [4.008, 4.025, -7.083], [0.001, 4.025, -7.083], [8.015, 7.995, -7.083], [4.008, 7.995, -7.083], [4.007, 2.017, -5.678], [4.007, 6.01, -5.666], [4.007, 10.003, -5.678], [-0.0, 2.017, -5.678], [0.0, 6.01, -5.666], [0.0, 10.003, -5.678], [6.011, 10.018, -4.25], [6.011, 2.004, -4.25], [6.011, 6.011, -4.25], [2.004, 10.018, -4.25], [2.004, 2.004, -4.25], [2.004, 6.011, -4.25], [6.011, 12.022, -2.834], [6.011, 4.007, -2.834], [6.011, 8.014, -2.834], [2.004, 12.022, -2.834], [2.004, 4.007, -2.834], [2.004, 8.014, -2.834], [0.0, 8.014, -1.417], [0.0, 0.0, -1.417], [0.0, 4.007, -1.417], [4.007, 8.014, -1.417], [4.007, 0.0, -1.417], [4.007, 4.007, -1.417], [0.0, 10.018, 0.0], [0.0, 2.004, 0.0], [0.0, 6.011, 0.0], [4.007, 10.018, 0.0], [4.007, 2.004, 0.0], [4.007, 6.011, 0.0], [2.004, 6.011, 1.417], [2.004, 10.018, 1.417], [2.004, 2.004, 1.417], [6.011, 6.011, 1.417], [6.011, 10.018, 1.417], [6.011, 2.004, 1.417], [2.004, 8.014, 2.834], [2.004, 12.022, 2.834], [2.004, 4.007, 2.834], [6.011, 8.014, 2.834], [6.011, 12.022, 2.834], [6.011, 4.007, 2.834], [4.007, 4.007, 4.25], [4.007, 8.014, 4.25], [4.007, 0.0, 4.25], [0.0, 4.007, 4.25], [0.0, 8.014, 4.25], [0.0, 0.0, 4.25], [4.005, 6.011, 5.654], [4.005, 10.018, 5.654], [4.005, 2.004, 5.654], [-0.002, 6.011, 5.654], [-0.002, 10.018, 5.654], [-0.002, 2.004, 5.654], [6.009, 2.005, 7.082], [2.001, 2.005, 7.082], [2.001, 6.01, 7.082], [6.009, 6.01, 7.082], [2.001, 10.018, 7.082], [6.009, 10.018, 7.082], [6.008, -0.0, 8.482], [2.001, -0.0, 8.482], [2.001, 8.015, 8.481], [6.008, 8.015, 8.481], [2.001, 4.008, 8.483], [6.008, 4.008, 8.483], [-0.003, 0.005, 9.909], [4.004, 0.005, 9.909], [-0.003, 8.01, 9.909], [4.004, 8.01, 9.909], [4.004, 4.008, 9.912], [-0.003, 4.008, 9.912], [4.002, 10.019, 11.314], [8.009, 10.019, 11.314], [4.002, 2.003, 11.316], [4.002, 6.013, 11.316], [8.009, 2.003, 11.316], [8.009, 6.013, 11.316], [6.004, 10.022, 13.39], [1.997, 10.022, 13.39], [1.997, 6.004, 13.406], [6.004, 6.004, 13.406], [6.004, 2.019, 13.406], [1.997, 2.019, 13.406], [4.0, 0.022, 14.399], [8.008, 0.022, 14.399], [8.008, 8.0, 14.399], [4.0, 8.0, 14.399], [4.0, 4.012, 14.429], [8.008, 4.012, 14.429], [4.001, 10.022, 15.658], [8.008, 10.022, 15.658], [3.999, 6.028, 15.728], [8.007, 6.028, 15.728], [4.0, 1.994, 15.727], [8.007, 1.994, 15.727], [1.996, 4.01, 16.741], [6.003, 4.01, 16.741], [1.996, 8.003, 16.809], [6.003, 8.003, 16.809], [1.996, 0.019, 16.809], [6.003, 0.019, 16.809], [3.999, 10.023, 17.978], [8.006, 10.023, 17.978], [4.0, 2.383, 18.093], [8.007, 2.383, 18.093], [4.0, 5.637, 18.094], [8.007, 5.637, 18.094], [3.999, 0.134, 18.983], [8.007, 0.134, 18.983], [4.0, 7.89, 18.981], [8.007, 7.89, 18.981], [1.995, 10.024, 20.12], [6.003, 10.024, 20.12], [1.996, 1.974, 20.2], [6.003, 1.974, 20.2], [1.996, 6.051, 20.2], [6.003, 6.051, 20.2]]}}], "notes_on_the_results": {"notes": ["in cells 1 and 2 the two interfaces together are rich in the semiconductor's anions, as the search could choose among a face's endings and add atoms; a real contact with fewer to draw on could have another barrier", "at electron barriers under 0.22 eV the Fermi level is inside r²SCAN's own conduction band, whose electrons may hold the barrier up", "in 1 of its 2 cells the two crystals have mixed, so the interface isn't abrupt: the barrier there is that of the mixed layer found, and not of the contact's own crystal and face, and the interface energy includes the heat of that reaction, as far as this thin cell and short search let it go", "the search could add or remove atoms at the chemical potentials given, as if from a reservoir, and the interface energy includes what that gained; had the two crystals been their only source, with pure elements left over, the same cells would give 0.05 J/m², or less if those elements reacted in turn", "the calculated gap is 0.2 to 0.4 eV narrower than the measured one"]}, "run_times": ["structure search with the learned potential PET-MAD, 3 runs (114 to 175 atoms): 570 to 789 s each on 16 vCPUs (AMD EPYC).", "r²SCAN relaxation in our DFT code, 2 runs (158 to 175 atoms): 136 to 200 s each on 16 vCPUs (AMD EPYC).", "r²SCAN single point in our DFT code (175 atoms): 443 s on 60 vCPUs (AMD EPYC).", "r²SCAN single point in our DFT code (158 atoms): 109 s on 16 vCPUs (AMD EPYC)."]}